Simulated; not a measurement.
{"property": "hyperfine couplings of a paramagnetic defect, as ESR and ENDOR would see them", "host": "cubic BN", "formula": "BN", "defect": "C on a site of N next to O on a site of N", "symbol": "C_N–O_N", "charge": 1, "spin_S": "1/2", "method": "Every coupling is calculated by DFT, and not measured, in the plane-wave PAW program VASP 6.6.1 (a patched build), with the tensors as in Szász, Hornos, Marsman and Gali (Phys. Rev. B 88, 075202). Each is under its method's name: the screened hybrid HSE06; DD-PBE0, an unscreened hybrid with a share of 1/ε∞ = 0.224 of exact exchange (with ε∞ from r²SCAN in our DFT code); the meta-GGA r²SCAN; or the GGA PBEsol. With less exact exchange a trapped carrier tends to spread further. The cell has 216 sites, on r²SCAN's lattice from our DFT code, with the Γ point alone, a cutoff of 400 eV and the PAW files B, C, N and O. The starting structure and the spin came from an earlier search over sites, shapes and spins, in r²SCAN and HSE06 in our DFT code. HSE06 relaxed it at that spin, aiming at forces under 0.05 eV/Å. Each method was then made self-consistent at that one structure and spin, from HSE06's orbitals. The contact term includes VASP's perturbative term for the core's polarisation at B, C, N and O, which VASP finds with a GGA's potential in every method. The calculation is scalar-relativistic, with no spin–orbit coupling, and so has no g shift and no orbital term. It has no vibrations either. Nuclear spins, moments and abundances are from EasySpin's table, after Stone (IAEA INDC(NDS)-0658 and 0650).", "lab_check": "For nuclei other than transition-metal guests' own, the method passed its check against 73 measured couplings of 45 centres: HSE06's median error in a coupling's size was 7%, with 65 within 30%. DD-PBE0's was 7%, r²SCAN's 10% and PBEsol's 19%. HSE06's median error in 16 measured quadrupole couplings' sizes was 8%, and 58 of 71 centres had the point group of their source's model. Signs weren't checked, and many of the measured values were read from abstracts or from others' tables. Another 8 measured centres have no finished calculation.", "known_error": "In tests in HSE06 on a few centres, the largest coupling of the atom with the most spin changed by up to 7% in a cell twice as large (5 centres, in SiC, AlN, Si₃N₄ and HfO₂), by up to 3% with a higher cutoff and finer grids (9 centres), and by under 1% when relaxed further (10). In the first two of those tests, weaker couplings changed by up to 11% and 6%. All of those were at the Γ point. For five more centres in smaller cells of InGaZnO₄, In₂O₃ and ZnO, three of them at a mean-value point, the higher cutoff and finer grids changed none by over 4%. In narrower gaps the spin reaches further, and the errors are larger: for Se⁺ in Si, in PBEsol, 512 sites on a mesh changed the nearest Si's coupling by about 20%, and a weaker one by over a factor of two. Each PAW file was tested on a few small radicals or free ions, against all-electron X2C in PySCF in the same functional, with the coupling's operator by our own code. Each isotope below has VASP's error in a for the worst test with s-like spin, and for the worst with pure p or d spin, whose a comes from polarisation alone, where there was such a test. Those errors are percentages of the all-electron HSE06 value, and a positive one lies on the side away from zero. With p or d spin, much of r²SCAN's and PBEsol's difference from HSE06 in a is this error in the core's treatment, so b and the atoms' spins compare the functionals more fairly. The field gradients weren't tested in that way. Quadrupole couplings of B, Zn, Ga, Ge and In may be somewhat off. Searching 61 defects again, with three times the random moves, found a lower state at 7 of their 183 stable charges (4%).", "definitions": "Couplings are for H = S·A·I, with the state's whole spin S, and include the sign of the isotope's magnetic moment. The isotropic part a is the contact term. The axial part b is half of the dipolar principal value of largest size, so an axial tensor has a + 2b along its axis and a − b across it. At g = 2, 28.0 MHz splits a line by 1 mT. Vzz is the electric field gradient's principal value of largest size, and η is |Vxx − Vyy|/|Vzz|. In the methods other than HSE06, b and Vzz are from the principal values whose axes lie nearest to HSE06's. An atom's spin is the net spin, in electrons, of all the space that is nearer to it than to any other atom, so a vacancy's is shared among its neighbours. The parts by angular momentum are those within its PAW sphere, which misses much of a diffuse orbital and can take in some of a neighbour's. Places are in Å from the defect's middle. They and the axes are in the Cartesian frame of the primitive cell below. A small v is a vacancy.", "structure_in_HSE06": {"in_words": "One O lies on a 4-fold site of N, with 4 B at 1.61 to 1.67 Å. One C lies on a 4-fold site of N, with 4 B at 1.53 to 1.72 Å. Those two atoms are 2.58 Å apart.", "atoms_as_element_x_y_z_spin": ["O -0.93 -0.02 0.89 0.00", "C 0.93 0.02 -0.89 0.36", "B 0.02 0.95 -0.07 0.00", "B 1.81 0.89 -1.87 0.00", "B 1.80 -0.97 -0.03 0.02", "B -1.86 0.92 1.82 0.00", "B -1.85 -0.96 -0.07 0.00", "B 0.04 -0.98 1.82 0.00", "B -0.04 -0.99 -1.89 0.14"]}, "spin_on_all_atoms_by_element": {"HSE06": {"B": 0.2, "C": 0.36, "N": 0.44, "O": 0.0}, "DD-PBE0": {"B": 0.2, "C": 0.35, "N": 0.44, "O": 0.0}, "r²SCAN": {"B": 0.16, "C": 0.3, "N": 0.53, "O": 0.0}, "PBEsol": {"B": 0.19, "C": 0.25, "N": 0.56, "O": 0.0}}, "isotopes": {"¹³C": {"I": "1/2", "γ/2π_MHz/T": 10.708, "natural_abundance_percent": 1.07, "tests_on_radicals": {"with s-like spin": {"all_electron_a_in_HSE06_MHz": 288, "VASP's_error_percent": {"HSE06": 1, "r²SCAN": 9, "PBEsol": 5}}, "with pure p spin": {"all_electron_a_in_HSE06_MHz": 83.2, "VASP's_error_percent": {"HSE06": 5, "r²SCAN": 40, "PBEsol": 19}}, "VASP's_error_in_b_in_HSE06_percent": 3}}, "¹⁷O": {"I": "5/2", "γ/2π_MHz/T": -5.774, "Q_barn": -0.0256, "natural_abundance_percent": 0.038, "tests_on_radicals": {"with s-like spin": {"all_electron_a_in_HSE06_MHz": -275, "VASP's_error_percent": {"HSE06": 3, "r²SCAN": 15, "PBEsol": 6}}, "with pure p spin": {"all_electron_a_in_HSE06_MHz": -58.8, "VASP's_error_percent": {"HSE06": 5, "r²SCAN": 69, "PBEsol": 19}}, "VASP's_error_in_b_in_HSE06_percent": 2}}, "¹¹B": {"I": "3/2", "γ/2π_MHz/T": 13.663, "Q_barn": 0.04059, "natural_abundance_percent": 80.1, "tests_on_radicals": {"with s-like spin": {"all_electron_a_in_HSE06_MHz": 375, "VASP's_error_percent": {"HSE06": 1, "r²SCAN": 2, "PBEsol": 4}}, "with pure p spin": {"all_electron_a_in_HSE06_MHz": -22.0, "VASP's_error_percent": {"HSE06": 99, "r²SCAN": -81, "PBEsol": 5}}, "VASP's_error_in_b_in_HSE06_percent": 2}}, "¹⁴N": {"I": "1", "γ/2π_MHz/T": 3.078, "Q_barn": 0.02044, "natural_abundance_percent": 99.632, "tests_on_radicals": {"with s-like spin": {"all_electron_a_in_HSE06_MHz": 127, "VASP's_error_percent": {"HSE06": 2, "r²SCAN": 13, "PBEsol": 5}}, "with pure p spin": {"all_electron_a_in_HSE06_MHz": 26.2, "VASP's_error_percent": {"HSE06": 6, "r²SCAN": 67, "PBEsol": 22}}, "VASP's_error_in_b_in_HSE06_percent": 3}}}, "about_the_shells": "No symmetry was imposed on the runs. The approximate point group has those of the crystal's operations that keep the nearby atoms within 0.07 Å (0.2 Å in a flexible network, if its bonds match), and the main spins and their couplings within 15%, in HSE06 or on a mesh if one was run. Spins and tensors are averaged over it, since the supercell and its k-point often have less symmetry than the defect. Where they split like nuclei by more than that, the group found is too low. A shell is the nuclei of one element that lie about as far from the defect's middle and whose principal values match within about 5% of the largest, by symmetry or by chance. Its values are their mean, and its place, neighbours and axis are those of one of them. Only the defect's own atoms, those with the most spin and the most strongly coupled are given, and none that lies nearly as close to the defect's image in the next cell. The values are for one frozen structure, whose spin can be gathered on fewer atoms than ESR finds. A real centre that hops or tunnels between like distortions shows their average, and one on another of the host's sites may differ.", "approximate_point_group": "C1", "shells": [{"nucleus": "¹³C", "count": 1, "role": "the defect's own and the one with the most spin in HSE06", "place_Å": "0.93 0.02 -0.89", "neighbours": "4 B at 1.53 to 1.72 Å", "spin_on_each_atom": {"HSE06": 0.357, "DD-PBE0": 0.351, "r²SCAN": 0.304, "PBEsol": 0.247}, "spin_in_its_sphere_in_HSE06": {"s": 0.009, "p": 0.233}, "isotropic_a_MHz": {"HSE06": 10.9, "DD-PBE0": 10.2, "r²SCAN": 33.7}, "core's_part_of_a_in_HSE06_MHz": -46.4, "axial_b_MHz": {"HSE06": 42.1, "DD-PBE0": 41.4, "r²SCAN": 36.7, "PBEsol": 28.6}, "principal_values_in_HSE06_MHz": [95.1, -31.3, -31.1], "axis_of_b_in_HSE06": "0.69 0.42 0.59"}, {"nucleus": "¹⁷O", "count": 1, "role": "the defect's own", "place_Å": "-0.93 -0.02 0.89", "from_the_nearest_atom_with_the_most_spin_Å": 2.58, "neighbours": "4 B at 1.61 to 1.67 Å", "spin_on_each_atom": {"HSE06": 0.001, "DD-PBE0": 0.001, "r²SCAN": 0.001, "PBEsol": 0.002}, "spin_in_its_sphere_in_HSE06": {"p": 0.001}, "isotropic_a_MHz": {"HSE06": 0.94, "DD-PBE0": 0.92, "r²SCAN": 0.7, "PBEsol": 0.66}, "core's_part_of_a_in_HSE06_MHz": 0.25, "axial_b_MHz": {"HSE06": -0.37, "DD-PBE0": -0.38, "r²SCAN": -0.43, "PBEsol": -0.47}, "principal_values_in_HSE06_MHz": [1.63, 1.01, 0.2], "quadrupole_coupling_eQVzz/h_MHz": {"HSE06": 0.88, "DD-PBE0": 0.89, "r²SCAN": 0.94, "PBEsol": 0.95}, "η_in_HSE06": 0.33}, {"nucleus": "¹¹B", "count": 1, "place_Å": "-0.04 -0.99 -1.89", "from_the_nearest_atom_with_the_most_spin_Å": 1.72, "neighbours": "3 N at 1.53 to 1.54 Å and 1 C at 1.72 Å", "spin_on_each_atom": {"HSE06": 0.139, "DD-PBE0": 0.137, "r²SCAN": 0.113, "PBEsol": 0.097}, "spin_in_its_sphere_in_HSE06": {"s": 0.009, "p": 0.1}, "isotropic_a_MHz": {"HSE06": 21.2, "DD-PBE0": 21.0, "r²SCAN": 22.0, "PBEsol": 16.2}, "core's_part_of_a_in_HSE06_MHz": -16.3, "axial_b_MHz": {"HSE06": 15.9, "DD-PBE0": 15.6, "r²SCAN": 13.4, "PBEsol": 10.6}, "principal_values_in_HSE06_MHz": [53.0, 5.42, 5.28], "axis_of_b_in_HSE06": "0.58 0.57 0.59", "quadrupole_coupling_eQVzz/h_MHz": {"HSE06": 1.07, "DD-PBE0": 1.04, "r²SCAN": 0.75, "PBEsol": 0.46}, "η_in_HSE06": 0.31}, {"nucleus": "¹¹B", "count": 1, "place_Å": "0.02 0.95 -0.07", "from_the_nearest_atom_with_the_most_spin_Å": 1.53, "neighbours": "1 C at 1.53 Å, 2 N at 1.53 to 1.54 Å and 1 O at 1.67 Å", "spin_on_each_atom": {"HSE06": 0.001, "DD-PBE0": 0.001, "r²SCAN": -0.001, "PBEsol": 0.004}, "spin_in_its_sphere_in_HSE06": {"s": -0.003, "p": -0.005}, "isotropic_a_MHz": {"HSE06": -15.5, "DD-PBE0": -15.1, "r²SCAN": -16.4, "PBEsol": -9.38}, "core's_part_of_a_in_HSE06_MHz": 0.66, "axial_b_MHz": {"HSE06": 1.89, "DD-PBE0": 1.86, "r²SCAN": 1.5, "PBEsol": 1.29}, "principal_values_in_HSE06_MHz": [-18.0, -16.8, -11.7], "axis_of_b_in_HSE06": "0.59 -0.55 -0.59", "quadrupole_coupling_eQVzz/h_MHz": {"HSE06": 3.01, "DD-PBE0": 3.01, "r²SCAN": 3.06, "PBEsol": 2.91}, "η_in_HSE06": 0.65}, {"nucleus": "¹⁴N", "count": 1, "place_Å": "2.70 -0.02 0.87", "from_the_nearest_atom_with_the_most_spin_Å": 2.5, "neighbours": "4 B at 1.56 to 1.59 Å", "spin_on_each_atom": {"HSE06": 0.063, "DD-PBE0": 0.063, "r²SCAN": 0.063, "PBEsol": 0.056}, "spin_in_its_sphere_in_HSE06": {"s": 0.004, "p": 0.05}, "isotropic_a_MHz": {"HSE06": 7.6, "DD-PBE0": 7.36, "r²SCAN": 8.49, "PBEsol": 4.67}, "core's_part_of_a_in_HSE06_MHz": -3.82, "axial_b_MHz": {"HSE06": 4.01, "DD-PBE0": 4.01, "r²SCAN": 4.01, "PBEsol": 3.48}, "principal_values_in_HSE06_MHz": [15.6, 3.61, 3.59], "axis_of_b_in_HSE06": "0.69 0.27 0.67", "quadrupole_coupling_eQVzz/h_MHz": {"HSE06": 0.49, "DD-PBE0": 0.48, "r²SCAN": 0.43, "PBEsol": 0.36}, "η_in_HSE06": 0.23}, {"nucleus": "¹¹B", "count": 1, "place_Å": "1.81 0.89 -1.87", "from_the_nearest_atom_with_the_most_spin_Å": 1.57, "neighbours": "3 N at 1.56 to 1.59 Å and 1 C at 1.57 Å", "spin_on_each_atom": {"HSE06": 0.003, "DD-PBE0": 0.004, "r²SCAN": 0.001, "PBEsol": 0.006}, "spin_in_its_sphere_in_HSE06": {"s": -0.002, "p": -0.002}, "isotropic_a_MHz": {"HSE06": -11.0, "DD-PBE0": -10.7, "r²SCAN": -12.7, "PBEsol": -6.44}, "core's_part_of_a_in_HSE06_MHz": 0.34, "axial_b_MHz": {"HSE06": 2.17, "DD-PBE0": 2.13, "r²SCAN": 1.75, "PBEsol": 1.4}, "principal_values_in_HSE06_MHz": [-13.7, -12.6, -6.65], "axis_of_b_in_HSE06": "0.56 0.60 -0.57", "quadrupole_coupling_eQVzz/h_MHz": {"HSE06": -1.15, "DD-PBE0": -1.16, "r²SCAN": -1.28, "PBEsol": -1.28}, "η_in_HSE06": 0.29}, {"nucleus": "¹⁴N", "count": 1, "place_Å": "-0.90 -0.02 -2.73", "from_the_nearest_atom_with_the_most_spin_Å": 2.6, "neighbours": "4 B at 1.54 to 1.59 Å", "spin_on_each_atom": {"HSE06": 0.053, "DD-PBE0": 0.053, "r²SCAN": 0.051, "PBEsol": 0.046}, "spin_in_its_sphere_in_HSE06": {"s": 0.002, "p": 0.042}, "isotropic_a_MHz": {"HSE06": 5.07, "DD-PBE0": 4.86, "r²SCAN": 6.31, "PBEsol": 2.89}, "core's_part_of_a_in_HSE06_MHz": -3.25, "axial_b_MHz": {"HSE06": 3.54, "DD-PBE0": 3.53, "r²SCAN": 3.44, "PBEsol": 2.98}, "principal_values_in_HSE06_MHz": [12.1, 1.54, 1.52], "axis_of_b_in_HSE06": "0.70 0.15 0.70", "quadrupole_coupling_eQVzz/h_MHz": {"HSE06": 0.49, "DD-PBE0": 0.49, "r²SCAN": 0.46, "PBEsol": 0.42}, "η_in_HSE06": 0.55}, {"nucleus": "¹⁴N", "count": 1, "place_Å": "2.71 1.79 -0.93", "from_the_nearest_atom_with_the_most_spin_Å": 2.51, "neighbours": "4 B at 1.56 to 1.59 Å", "spin_on_each_atom": {"HSE06": 0.05, "DD-PBE0": 0.05, "r²SCAN": 0.05, "PBEsol": 0.045}, "spin_in_its_sphere_in_HSE06": {"s": 0.003, "p": 0.039}, "isotropic_a_MHz": {"HSE06": 5.54, "DD-PBE0": 5.37, "r²SCAN": 6.22, "PBEsol": 3.35}, "core's_part_of_a_in_HSE06_MHz": -3.02, "axial_b_MHz": {"HSE06": 3.15, "DD-PBE0": 3.15, "r²SCAN": 3.16, "PBEsol": 2.8}, "principal_values_in_HSE06_MHz": [11.8, 2.43, 2.36], "axis_of_b_in_HSE06": "0.68 0.62 0.38", "quadrupole_coupling_eQVzz/h_MHz": {"HSE06": 0.33, "DD-PBE0": 0.33, "r²SCAN": 0.3, "PBEsol": 0.27}, "η_in_HSE06": 0.2}], "agreement_between_methods": {"about": "Each is against HSE06. The overlap is 1 − Σ|s − s′|/Σ(|s| + |s′|) over all atoms, and is 1 where their spins are the same. The counts and the mean are over the shells above that have a principal value of 5 MHz or more in HSE06, and the mean is of the changes' sizes, in the principal value whose axis lies nearest to that of HSE06's largest. DD-PBE0 has nearly HSE06's share of exact exchange in this host, so their agreement is little test.", "DD-PBE0": {"overlap_of_the_atoms'_spins": 0.99, "shells_with_the_same_sign_of_a": "7 of 7", "same_strongest_shell": true, "mean_change_in_the_largest_principal_value_percent": 2}, "r²SCAN": {"overlap_of_the_atoms'_spins": 0.9, "shells_with_the_same_sign_of_a": "7 of 7", "same_strongest_shell": true, "mean_change_in_the_largest_principal_value_percent": 8}, "PBEsol": {"overlap_of_the_atoms'_spins": 0.81, "shells_with_the_same_sign_of_a": "7 of 7", "same_strongest_shell": true, "mean_change_in_the_largest_principal_value_percent": 30}}, "host_crystal": {"space_group": "F-43m", "primitive_cell_Å": ["1.8049 -1.8049 0.0000", "-1.8049 0.0000 -1.8049", "1.8049 1.8049 0.0000"], "supercell_matrix": [[-3, 0, 3], [-3, 0, -3], [-3, -6, -3]], "nearest_image_Å": 10.8}, "run_times": ["a rough start in PBEsol or PBEsol+U, an HSE06 relaxation, and the couplings in HSE06 and then in the three other methods, in VASP (216 atoms): 1,996 s on 16 vCPUs (AMD EPYC)."]}